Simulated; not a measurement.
{"material": "amorphous Hf₂La₂O₇ on GaN", "family": "amorphous insulators on GaN and silicon carbide", "design": {"channel": "GaN", "host": "Hf", "guest": "La", "share": 0.5, "nitrogen": 0}, "what": "one periodic stack of amorphous Hf₂La₂O₇ and GaN(0001), with two interfaces", "formula": "Ga120Hf18La18H18N120O72", "method": "Quenched from the melt with the learned potential PET-MAD, and partly relaxed in r²SCAN with the channel's inner planes held. The barriers use this stack's line-up, HSE06 edges for the channel, and dielectric-dependent PBE0 edges for the vibrating glass. The channel is two mirrored halves, whose backs are capped with hydrogen and face each other across a gap.", "check_against_measurements": {"summary": "Barriers for holes were compared with 18 photoemission values from three groups, mostly of simple oxides on GaN. A change of insulator within one group's values was 0.63 eV off, against 1.03 eV for predicting no change, but among the metal oxides alone it was hardly better than predicting no change. Barriers for electrons failed the same check (1.6 eV off, no better than no change), and oxynitrides, the interface's own dipole and the other properties are unchecked.", "properties": {"barrier for holes": {"bar": "missed, with an error in a change of 0.63 eV, where 0.5 was allowed and predicting no change gives 1.03", "least_change_taken_as_resolved": "0.65 eV"}}, "failed": {"barrier for electrons": "an error in a change of 1.63 eV, against a bar of 0.50 and 1.60 for predicting no change"}}, "known_limit": "Against 12 measured cases on GaN and SiC, ten of this method's conduction edges were within about 0.8 eV, as often high as low. MgO's was about 3 eV too low, and that of an oxide of Al and Ti 1.5 eV too high. So a change in the barrier for electrons between insulators was no better than predicting none.", "caveats": ["By our own rule, a cell is partly crystallised if its cations' strongest Bragg peak is over half a perfect crystal's. Glassy ones have 0.15 to 0.4 of it, and some lie between.", "The hybrid's gaps of these glasses can miss those of real films by about 2 eV either way. Silica's is 9.9 eV against a measured 8.9 (Afanas'ev and Stesmans, 2000), and MgO's barriers on GaN are 2.3 eV for holes and 0.1 for electrons, against a measured 1.2 and 2.8 (Supardan and colleagues, 2019)."], "against_photoemission": "This very pair wasn't compared. In the check's HfO₂ on GaN, the barrier for holes is 0.31 eV above the median of 2 series of measurements (whose values span 1.3 eV). In the check's La₂O₃ on GaN, the barrier for holes is 0.97 eV below one group's measured value. This design may miss by another amount.", "quench_ps": 13.8, "partly_crystallised": false, "strongest_bragg_peak_of_the_cations": 0.387, "barriers_ev": {"electrons": 2.309, "holes": 0.3}, "r2scan_gap_at_one_k_point_ev": 1.981, "largest_force_left_ev_angstrom": 0.121, "structure_from_learned_potential": {"lattice_angstrom": [[9.567, 5.524, 0.0], [-9.567, 5.524, 0.0], [0.0, 0.0, 46.436]], "sites_fractional": [["Ga", 0.0014, 0.4985, 0.6024], ["Ga", 0.1664, 0.8283, 0.6017], ["Ga", 0.0064, 0.0006, 0.6059], ["Ga", 0.1677, 0.3318, 0.6041], ["Ga", 0.335, 0.6639, 0.6031], ["Ga", 0.3372, 0.1717, 0.6023], ["Ga", 0.5007, 0.4997, 0.6017], ["Ga", 0.6729, 0.84, 0.6035], ["Ga", 0.5006, 0.0001, 0.6048], ["Ga", 0.6686, 0.3328, 0.6031], ["Ga", 0.8345, 0.6668, 0.6033], ["Ga", 0.8372, 0.1667, 0.6055], ["N", 0.1685, 0.6631, 0.589], ["N", 0.3339, 0.0004, 0.5906], ["N", 0.1683, 0.166, 0.5901], ["N", 0.3348, 0.4986, 0.5894], ["N", 0.5017, 0.8342, 0.5911], ["N", 0.5053, 0.3362, 0.5892], ["N", 0.6681, 0.6687, 0.5902], ["N", 0.8415, 0.0037, 0.5908], ["N", 0.6686, 0.1659, 0.5907], ["N", 0.8344, 0.4997, 0.59], ["N", 0.0006, 0.8324, 0.5904], ["N", 0.0009, 0.332, 0.5905], ["Ga", 0.1669, 0.6659, 0.5474], ["Ga", 0.334, 0.0002, 0.5482], ["Ga", 0.1662, 0.1663, 0.5483], ["Ga", 0.333, 0.4995, 0.5477], ["Ga", 0.5003, 0.8336, 0.5485], ["Ga", 0.5009, 0.3338, 0.5474], ["Ga", 0.667, 0.6672, 0.5481], ["Ga", 0.8351, 0.0011, 0.5486], ["Ga", 0.6672, 0.1663, 0.5485], ["Ga", 0.8334, 0.5, 0.5479], ["Ga", 0.9998, 0.8338, 0.5482], ["Ga", 0.9999, 0.3325, 0.5484], ["N", 0.0, 0.5, 0.5345], ["N", 0.1667, 0.8333, 0.5345], ["N", 0.0, 0.0, 0.5345], ["N", 0.1667, 0.3333, 0.5345], ["N", 0.3333, 0.6667, 0.5345], ["N", 0.3333, 0.1667, 0.5345], ["N", 0.5, 0.5, 0.5345], ["N", 0.6667, 0.8333, 0.5345], ["N", 0.5, 0.0, 0.5345], ["N", 0.6667, 0.3333, 0.5345], ["N", 0.8333, 0.6667, 0.5345], ["N", 0.8333, 0.1667, 0.5345], ["Ga", 0.0, 0.5, 0.4924], ["Ga", 0.1667, 0.8333, 0.4924], ["Ga", 0.0, 0.0, 0.4924], ["Ga", 0.1667, 0.3333, 0.4924], ["Ga", 0.3333, 0.6667, 0.4924], ["Ga", 0.3333, 0.1667, 0.4924], ["Ga", 0.5, 0.5, 0.4924], ["Ga", 0.6667, 0.8333, 0.4924], ["Ga", 0.5, 0.0, 0.4924], ["Ga", 0.6667, 0.3333, 0.4924], ["Ga", 0.8333, 0.6667, 0.4924], ["Ga", 0.8333, 0.1667, 0.4924], ["N", 0.1667, 0.6667, 0.4786], ["N", 0.3333, 1.0, 0.4786], ["N", 0.1667, 0.1667, 0.4786], ["N", 0.3333, 0.5, 0.4786], ["N", 0.5, 0.8333, 0.4786], ["N", 0.5, 0.3333, 0.4786], ["N", 0.6667, 0.6667, 0.4786], ["N", 0.8333, 1.0, 0.4786], ["N", 0.6667, 0.1667, 0.4786], ["N", 0.8333, 0.5, 0.4786], ["N", 0.0, 0.8333, 0.4786], ["N", 1.0, 0.3333, 0.4786], ["Ga", 0.1667, 0.6667, 0.4364], ["Ga", 0.3333, 1.0, 0.4364], ["Ga", 0.1667, 0.1667, 0.4364], ["Ga", 0.3333, 0.5, 0.4364], ["Ga", 0.5, 0.8333, 0.4364], ["Ga", 0.5, 0.3333, 0.4364], ["Ga", 0.6667, 0.6667, 0.4364], ["Ga", 0.8333, 1.0, 0.4364], ["Ga", 0.6667, 0.1667, 0.4364], ["Ga", 0.8333, 0.5, 0.4364], ["Ga", 0.0, 0.8333, 0.4364], ["Ga", 1.0, 0.3333, 0.4364], ["N", 0.0, 0.5, 0.4226], ["N", 0.1667, 0.8333, 0.4226], ["N", 0.0, 0.0, 0.4226], ["N", 0.1667, 0.3333, 0.4226], ["N", 0.3333, 0.6667, 0.4226], ["N", 0.3333, 0.1667, 0.4226], ["N", 0.5, 0.5, 0.4226], ["N", 0.6667, 0.8333, 0.4226], ["N", 0.5, 0.0, 0.4226], ["N", 0.6667, 0.3333, 0.4226], ["N", 0.8333, 0.6667, 0.4226], ["N", 0.8333, 0.1667, 0.4226], ["Ga", 0.0, 0.5, 0.3805], ["Ga", 0.1667, 0.8333, 0.3805], ["Ga", 0.0, 0.0, 0.3805], ["Ga", 0.1667, 0.3333, 0.3805], ["Ga", 0.3333, 0.6667, 0.3805], ["Ga", 0.3333, 0.1667, 0.3805], ["Ga", 0.5, 0.5, 0.3805], ["Ga", 0.6667, 0.8333, 0.3805], ["Ga", 0.5, 0.0, 0.3805], ["Ga", 0.6667, 0.3333, 0.3805], ["Ga", 0.8333, 0.6667, 0.3805], ["Ga", 0.8333, 0.1667, 0.3805], ["N", 0.1667, 0.6667, 0.3667], ["N", 0.3333, 1.0, 0.3667], ["N", 0.1667, 0.1667, 0.3667], ["N", 0.3333, 0.5, 0.3667], ["N", 0.5, 0.8333, 0.3667], ["N", 0.5, 0.3333, 0.3667], ["N", 0.6667, 0.6667, 0.3667], ["N", 0.8333, 1.0, 0.3667], ["N", 0.6667, 0.1667, 0.3667], ["N", 0.8333, 0.5, 0.3667], ["N", 0.0, 0.8333, 0.3667], ["N", 1.0, 0.3333, 0.3667], ["H", 0.3333, 1.0, 0.3447], ["H", 0.1667, 0.1667, 0.3447], ["H", 0.3333, 0.5, 0.3447], ["H", 0.5, 0.8333, 0.3447], ["H", 0.6667, 0.6667, 0.3447], ["H", 0.6667, 0.1667, 0.3447], ["H", 0.8333, 0.5, 0.3447], ["H", 0.0, 0.8333, 0.3447], ["H", 1.0, 0.3333, 0.3447], ["Ga", 0.9969, 0.4965, 0.0001], ["Ga", 0.1642, 0.8271, 0.9984], ["Ga", 0.0057, 0.0016, 0.0006], ["Ga", 0.1682, 0.3331, 0.0075], ["Ga", 0.3307, 0.6671, 0.9997], ["Ga", 0.34, 0.1684, 0.9977], ["Ga", 0.5011, 0.5031, 0.9989], ["Ga", 0.6682, 0.8338, 0.0001], ["Ga", 0.4981, 0.9977, 0.0075], ["Ga", 0.6675, 0.3364, 0.0067], ["Ga", 0.8353, 0.6759, 0.9971], ["Ga", 0.8365, 0.1594, 0.9978], ["N", 0.1633, 0.6623, 0.0143], ["N", 0.3309, 0.9983, 0.0134], ["N", 0.1757, 0.1694, 0.0141], ["N", 0.3346, 0.5022, 0.0141], ["N", 0.4992, 0.8318, 0.0144], ["N", 0.5007, 0.3355, 0.014], ["N", 0.6656, 0.6661, 0.0136], ["N", 0.8359, 0.9983, 0.0147], ["N", 0.6691, 0.1673, 0.0126], ["N", 0.8334, 0.5043, 0.0131], ["N", 0.0039, 0.834, 0.0138], ["N", 0.9974, 0.3289, 0.0137], ["Ga", 0.1666, 0.6668, 0.0558], ["Ga", 0.3303, 0.9993, 0.0563], ["Ga", 0.1674, 0.165, 0.0567], ["Ga", 0.3354, 0.5021, 0.0567], ["Ga", 0.5003, 0.8311, 0.0569], ["Ga", 0.4981, 0.3338, 0.0565], ["Ga", 0.6674, 0.6667, 0.0554], ["Ga", 0.8338, 0.9993, 0.056], ["Ga", 0.6687, 0.167, 0.0571], ["Ga", 0.8354, 0.5036, 0.0562], ["Ga", 0.0003, 0.8329, 0.0555], ["Ga", 0.9983, 0.3329, 0.0565], ["N", 0.0, 0.5, 0.0697], ["N", 0.1667, 0.8333, 0.0697], ["N", 0.0, 0.0, 0.0697], ["N", 0.1667, 0.3333, 0.0697], ["N", 0.3333, 0.6667, 0.0697], ["N", 0.3333, 0.1667, 0.0697], ["N", 0.5, 0.5, 0.0697], ["N", 0.6667, 0.8333, 0.0697], ["N", 0.5, 0.0, 0.0697], ["N", 0.6667, 0.3333, 0.0697], ["N", 0.8333, 0.6667, 0.0697], ["N", 0.8333, 0.1667, 0.0697], ["Ga", 0.0, 0.5, 0.1119], ["Ga", 0.1667, 0.8333, 0.1119], ["Ga", 0.0, 0.0, 0.1119], ["Ga", 0.1667, 0.3333, 0.1119], ["Ga", 0.3333, 0.6667, 0.1119], ["Ga", 0.3333, 0.1667, 0.1119], ["Ga", 0.5, 0.5, 0.1119], ["Ga", 0.6667, 0.8333, 0.1119], ["Ga", 0.5, 0.0, 0.1119], ["Ga", 0.6667, 0.3333, 0.1119], ["Ga", 0.8333, 0.6667, 0.1119], ["Ga", 0.8333, 0.1667, 0.1119], ["N", 0.1667, 0.6667, 0.1256], ["N", 0.3333, 1.0, 0.1256], ["N", 0.1667, 0.1667, 0.1256], ["N", 0.3333, 0.5, 0.1256], ["N", 0.5, 0.8333, 0.1256], ["N", 0.5, 0.3333, 0.1256], ["N", 0.6667, 0.6667, 0.1256], ["N", 0.8333, 1.0, 0.1256], ["N", 0.6667, 0.1667, 0.1256], ["N", 0.8333, 0.5, 0.1256], ["N", 0.0, 0.8333, 0.1256], ["N", 1.0, 0.3333, 0.1256], ["Ga", 0.1667, 0.6667, 0.1678], ["Ga", 0.3333, 1.0, 0.1678], ["Ga", 0.1667, 0.1667, 0.1678], ["Ga", 0.3333, 0.5, 0.1678], ["Ga", 0.5, 0.8333, 0.1678], ["Ga", 0.5, 0.3333, 0.1678], ["Ga", 0.6667, 0.6667, 0.1678], ["Ga", 0.8333, 1.0, 0.1678], ["Ga", 0.6667, 0.1667, 0.1678], ["Ga", 0.8333, 0.5, 0.1678], ["Ga", 0.0, 0.8333, 0.1678], ["Ga", 1.0, 0.3333, 0.1678], ["N", 0.0, 0.5, 0.1816], ["N", 0.1667, 0.8333, 0.1816], ["N", 0.0, 0.0, 0.1816], ["N", 0.1667, 0.3333, 0.1816], ["N", 0.3333, 0.6667, 0.1816], ["N", 0.3333, 0.1667, 0.1816], ["N", 0.5, 0.5, 0.1816], ["N", 0.6667, 0.8333, 0.1816], ["N", 0.5, 0.0, 0.1816], ["N", 0.6667, 0.3333, 0.1816], ["N", 0.8333, 0.6667, 0.1816], ["N", 0.8333, 0.1667, 0.1816], ["Ga", 0.0, 0.5, 0.2237], ["Ga", 0.1667, 0.8333, 0.2237], ["Ga", 0.0, 0.0, 0.2237], ["Ga", 0.1667, 0.3333, 0.2237], ["Ga", 0.3333, 0.6667, 0.2237], ["Ga", 0.3333, 0.1667, 0.2237], ["Ga", 0.5, 0.5, 0.2237], ["Ga", 0.6667, 0.8333, 0.2237], ["Ga", 0.5, 0.0, 0.2237], ["Ga", 0.6667, 0.3333, 0.2237], ["Ga", 0.8333, 0.6667, 0.2237], ["Ga", 0.8333, 0.1667, 0.2237], ["N", 0.1667, 0.6667, 0.2375], ["N", 0.3333, 1.0, 0.2375], ["N", 0.1667, 0.1667, 0.2375], ["N", 0.3333, 0.5, 0.2375], ["N", 0.5, 0.8333, 0.2375], ["N", 0.5, 0.3333, 0.2375], ["N", 0.6667, 0.6667, 0.2375], ["N", 0.8333, 1.0, 0.2375], ["N", 0.6667, 0.1667, 0.2375], ["N", 0.8333, 0.5, 0.2375], ["N", 0.0, 0.8333, 0.2375], ["N", 1.0, 0.3333, 0.2375], ["H", 0.3333, 1.0, 0.2595], ["H", 0.1667, 0.1667, 0.2595], ["H", 0.3333, 0.5, 0.2595], ["H", 0.5, 0.8333, 0.2595], ["H", 0.6667, 0.6667, 0.2595], ["H", 0.6667, 0.1667, 0.2595], ["H", 0.8333, 0.5, 0.2595], ["H", 0.0, 0.8333, 0.2595], ["H", 1.0, 0.3333, 0.2595], ["O", 0.6223, 0.1577, 0.8738], ["La", 0.5337, 0.8271, 0.7223], ["La", 0.2014, 0.9895, 0.9256], ["La", 0.8087, 0.62, 0.9153], ["Hf", 0.6586, 0.6835, 0.6643], ["Hf", 0.6462, 0.2359, 0.7311], ["O", 0.029, 0.0298, 0.9623], ["Hf", 0.7307, 0.6183, 0.7309], ["O", 0.1733, 0.8096, 0.9594], ["O", 0.9422, 0.3145, 0.8727], ["O", 0.6747, 0.5164, 0.6896], ["Hf", 0.314, 0.4738, 0.6694], ["La", 0.4643, 0.5474, 0.8542], ["O", 0.915, 0.5018, 0.84], ["O", 0.0521, 0.659, 0.9053], ["O", 0.0054, 0.1258, 0.7088], ["O", 0.8675, 0.7256, 0.8704], ["O", 0.8317, 0.8145, 0.814], ["O", 0.036, 0.9962, 0.645], ["O", 0.1907, 0.5088, 0.912], ["La", 0.994, 0.3258, 0.719], ["O", 0.4793, 0.4924, 0.9601], ["O", 0.3242, 0.7579, 0.7497], ["O", 0.2746, 0.8054, 0.697], ["O", 0.6941, 0.2686, 0.8119], ["O", 0.1814, 0.3384, 0.6427], ["O", 0.6065, 0.6719, 0.7485], ["O", 0.9804, 0.4809, 0.961], ["O", 0.2303, 0.3949, 0.859], ["O", 0.371, 0.2, 0.6414], ["Hf", 0.8437, 0.5073, 0.6682], ["O", 0.6736, 0.4246, 0.7452], ["O", 0.1836, 0.5077, 0.6927], ["Hf", 0.1375, 0.6204, 0.9388], ["O", 0.6638, 0.8472, 0.9614], ["O", 0.8135, 0.6481, 0.6434], ["Hf", 0.8354, 0.6271, 0.8337], ["O", 0.8235, 0.1627, 0.645], ["O", 0.8561, 0.0876, 0.9066], ["O", 0.323, 0.6674, 0.9608], ["O", 0.8292, 0.1349, 0.9595], ["O", 0.5269, 0.9419, 0.912], ["O", 0.8417, 0.7112, 0.9592], ["Hf", 0.6705, 0.1523, 0.6672], ["La", 0.9288, 0.4302, 0.79], ["La", 0.1839, 0.1315, 0.7412], ["O", 0.7869, 0.7936, 0.6979], ["O", 0.4239, 0.732, 0.8697], ["La", 0.2888, 0.9976, 0.669], ["O", 0.5203, 0.5138, 0.9014], ["O", 0.9946, 0.5113, 0.6428], ["O", 0.7956, 0.3366, 0.6939], ["O", 0.0032, 0.9664, 0.9088], ["O", 0.9166, 0.2085, 0.8137], ["O", 0.0038, 0.63, 0.6938], ["Hf", 0.9843, 0.8226, 0.7836], ["O", 0.502, 0.015, 0.6447], ["O", 0.0031, 0.011, 0.7732], ["La", 0.7041, 0.1728, 0.9213], ["O", 0.3508, 0.3393, 0.6932], ["La", 0.1066, 0.2659, 0.8999], ["Hf", 0.8508, 0.9595, 0.9384], ["O", 0.5006, 0.4999, 0.6432], ["La", 0.301, 0.5455, 0.7708], ["Hf", 0.778, 0.217, 0.8452], ["La", 0.8601, 0.9279, 0.8679], ["Hf", 0.1718, 0.655, 0.6666], ["La", 0.1581, 0.2618, 0.8174], ["O", 0.3198, 0.1443, 0.8118], ["O", 0.3825, 0.9364, 0.8309], ["Hf", 0.4996, 0.3376, 0.6702], ["O", 0.6347, 0.4967, 0.8361], ["O", 0.4935, 0.6488, 0.688], ["Hf", 0.229, 0.9945, 0.8422], ["O", 0.2916, 0.2294, 0.9098], ["O", 0.6519, 0.3638, 0.9273], ["O", 0.1758, 0.8054, 0.6409], ["O", 0.7292, 0.7981, 0.9098], ["O", 0.4776, 0.1557, 0.756], ["O", 0.6962, 0.847, 0.6428], ["O", 0.931, 0.7308, 0.7419], ["La", 0.542, 0.3443, 0.7962], ["O", 0.0682, 0.5417, 0.748], ["La", 0.7832, 0.9882, 0.793], ["La", 0.4959, 0.7073, 0.9249], ["O", 0.6734, 0.3364, 0.6446], ["Hf", 0.962, 0.9677, 0.6842], ["La", 0.1224, 0.555, 0.864], ["O", 0.5117, 0.1912, 0.6928], ["La", 0.4012, 0.9535, 0.7827], ["O", 0.0853, 0.8258, 0.821], ["O", 0.1608, 0.3184, 0.7557], ["O", 0.175, 0.8874, 0.7615], ["O", 0.8619, 0.6078, 0.7907], ["O", 0.3805, 0.1774, 0.9597], ["O", 0.3909, 0.4426, 0.8045], ["Hf", 0.4685, 0.3553, 0.9306], ["O", 0.3162, 0.6373, 0.6429], ["O", 0.3052, 0.9669, 0.8804], ["O", 0.5944, 0.9371, 0.7671], ["O", 0.6499, 0.0612, 0.7055], ["Hf", 0.132, 0.731, 0.732], ["O", 0.1149, 0.9586, 0.7029], ["O", 0.1594, 0.5052, 0.8084], ["Hf", 0.4818, 0.9424, 0.8693], ["O", 0.1025, 0.0781, 0.8517], ["O", 0.6871, 0.9996, 0.843], ["O", 0.8112, 0.2536, 0.7518]]}, "structure_after_r2scan": {"lattice_angstrom": [[9.567, 5.524, 0.0], [-9.567, 5.524, 0.0], [0.0, 0.0, 46.436]], "sites_fractional": [["Ga", 0.9995, 0.4988, 0.603], ["Ga", 0.1655, 0.8287, 0.6023], ["Ga", 0.0049, 0.0003, 0.6066], ["Ga", 0.1666, 0.3316, 0.6044], ["Ga", 0.3326, 0.6634, 0.6037], ["Ga", 0.3355, 0.1709, 0.6025], ["Ga", 0.4993, 0.5002, 0.6021], ["Ga", 0.671, 0.8395, 0.6035], ["Ga", 0.4991, 0.0002, 0.6049], ["Ga", 0.6672, 0.3328, 0.6034], ["Ga", 0.8324, 0.6667, 0.6038], ["Ga", 0.8357, 0.1668, 0.6057], ["N", 0.1669, 0.6632, 0.5892], ["N", 0.3326, 0.0002, 0.5904], ["N", 0.1667, 0.1653, 0.5902], ["N", 0.3335, 0.4989, 0.5895], ["N", 0.4995, 0.8336, 0.5911], ["N", 0.5038, 0.3362, 0.5894], ["N", 0.6667, 0.6685, 0.59], ["N", 0.8404, 0.0037, 0.5909], ["N", 0.6673, 0.166, 0.5906], ["N", 0.8329, 0.5, 0.5901], ["N", 0.9994, 0.8322, 0.5907], ["N", 0.9998, 0.3327, 0.5907], ["Ga", 0.1667, 0.6659, 0.5478], ["Ga", 0.3337, 0.0002, 0.5484], ["Ga", 0.1659, 0.1661, 0.5486], ["Ga", 0.3329, 0.4997, 0.548], ["Ga", 0.4998, 0.8335, 0.5487], ["Ga", 0.5008, 0.3338, 0.5478], ["Ga", 0.6668, 0.6671, 0.5482], ["Ga", 0.8353, 0.0013, 0.5489], ["Ga", 0.667, 0.1664, 0.5487], ["Ga", 0.8332, 0.5001, 0.5482], ["Ga", 0.9996, 0.8338, 0.5486], ["Ga", 0.9998, 0.3328, 0.5487], ["N", 0.0, 0.5, 0.5345], ["N", 0.1667, 0.8333, 0.5345], ["N", 0.0, 0.0, 0.5345], ["N", 0.1667, 0.3333, 0.5345], ["N", 0.3333, 0.6667, 0.5345], ["N", 0.3333, 0.1667, 0.5345], ["N", 0.5, 0.5, 0.5345], ["N", 0.6667, 0.8333, 0.5345], ["N", 0.5, 0.0, 0.5345], ["N", 0.6667, 0.3333, 0.5345], ["N", 0.8333, 0.6667, 0.5345], ["N", 0.8333, 0.1667, 0.5345], ["Ga", 0.0, 0.5, 0.4924], ["Ga", 0.1667, 0.8333, 0.4924], ["Ga", 0.0, 0.0, 0.4924], ["Ga", 0.1667, 0.3333, 0.4924], ["Ga", 0.3333, 0.6667, 0.4924], ["Ga", 0.3333, 0.1667, 0.4924], ["Ga", 0.5, 0.5, 0.4924], ["Ga", 0.6667, 0.8333, 0.4924], ["Ga", 0.5, 0.0, 0.4924], ["Ga", 0.6667, 0.3333, 0.4924], ["Ga", 0.8333, 0.6667, 0.4924], ["Ga", 0.8333, 0.1667, 0.4924], ["N", 0.1667, 0.6667, 0.4786], ["N", 0.3333, 1.0, 0.4786], ["N", 0.1667, 0.1667, 0.4786], ["N", 0.3333, 0.5, 0.4786], ["N", 0.5, 0.8333, 0.4786], ["N", 0.5, 0.3333, 0.4786], ["N", 0.6667, 0.6667, 0.4786], ["N", 0.8333, 1.0, 0.4786], ["N", 0.6667, 0.1667, 0.4786], ["N", 0.8333, 0.5, 0.4786], ["N", 0.0, 0.8333, 0.4786], ["N", 1.0, 0.3333, 0.4786], ["Ga", 0.1667, 0.6667, 0.4364], ["Ga", 0.3333, 1.0, 0.4364], ["Ga", 0.1667, 0.1667, 0.4364], ["Ga", 0.3333, 0.5, 0.4364], ["Ga", 0.5, 0.8333, 0.4364], ["Ga", 0.5, 0.3333, 0.4364], ["Ga", 0.6667, 0.6667, 0.4364], ["Ga", 0.8333, 1.0, 0.4364], ["Ga", 0.6667, 0.1667, 0.4364], ["Ga", 0.8333, 0.5, 0.4364], ["Ga", 0.0, 0.8333, 0.4364], ["Ga", 1.0, 0.3333, 0.4364], ["N", 0.0, 0.5, 0.4226], ["N", 0.1667, 0.8333, 0.4226], ["N", 0.0, 0.0, 0.4226], ["N", 0.1667, 0.3333, 0.4226], ["N", 0.3333, 0.6667, 0.4226], ["N", 0.3333, 0.1667, 0.4226], ["N", 0.5, 0.5, 0.4226], ["N", 0.6667, 0.8333, 0.4226], ["N", 0.5, 0.0, 0.4226], ["N", 0.6667, 0.3333, 0.4226], ["N", 0.8333, 0.6667, 0.4226], ["N", 0.8333, 0.1667, 0.4226], ["Ga", 0.0, 0.5, 0.3805], ["Ga", 0.1667, 0.8333, 0.3805], ["Ga", 0.0, 0.0, 0.3805], ["Ga", 0.1667, 0.3333, 0.3805], ["Ga", 0.3333, 0.6667, 0.3805], ["Ga", 0.3333, 0.1667, 0.3805], ["Ga", 0.5, 0.5, 0.3805], ["Ga", 0.6667, 0.8333, 0.3805], ["Ga", 0.5, 0.0, 0.3805], ["Ga", 0.6667, 0.3333, 0.3805], ["Ga", 0.8333, 0.6667, 0.3805], ["Ga", 0.8333, 0.1667, 0.3805], ["N", 0.1667, 0.6667, 0.3667], ["N", 0.3333, 1.0, 0.3667], ["N", 0.1667, 0.1667, 0.3667], ["N", 0.3333, 0.5, 0.3667], ["N", 0.5, 0.8333, 0.3667], ["N", 0.5, 0.3333, 0.3667], ["N", 0.6667, 0.6667, 0.3667], ["N", 0.8333, 1.0, 0.3667], ["N", 0.6667, 0.1667, 0.3667], ["N", 0.8333, 0.5, 0.3667], ["N", 0.0, 0.8333, 0.3667], ["N", 1.0, 0.3333, 0.3667], ["H", 0.3333, 1.0, 0.3447], ["H", 0.1667, 0.1667, 0.3447], ["H", 0.3333, 0.5, 0.3447], ["H", 0.5, 0.8333, 0.3447], ["H", 0.6667, 0.6667, 0.3447], ["H", 0.6667, 0.1667, 0.3447], ["H", 0.8333, 0.5, 0.3447], ["H", 0.0, 0.8333, 0.3447], ["H", 1.0, 0.3333, 0.3447], ["Ga", 0.9954, 0.4965, 0.0], ["Ga", 0.1629, 0.827, 0.9984], ["Ga", 0.0055, 0.0028, 1.0], ["Ga", 0.1675, 0.3333, 0.0066], ["Ga", 0.3292, 0.6673, 0.9995], ["Ga", 0.3392, 0.1684, 0.9977], ["Ga", 0.4989, 0.5026, 0.9991], ["Ga", 0.6663, 0.8333, 0.9998], ["Ga", 0.4977, 0.9984, 0.0056], ["Ga", 0.6661, 0.3372, 0.0044], ["Ga", 0.8336, 0.6787, 0.9975], ["Ga", 0.8352, 0.159, 0.9969], ["N", 0.1618, 0.6622, 0.0145], ["N", 0.3306, 0.998, 0.0134], ["N", 0.1752, 0.1702, 0.0143], ["N", 0.3328, 0.5027, 0.0143], ["N", 0.4976, 0.8326, 0.0144], ["N", 0.5004, 0.3357, 0.0141], ["N", 0.6631, 0.666, 0.014], ["N", 0.8352, 0.9985, 0.0145], ["N", 0.6683, 0.1684, 0.0124], ["N", 0.8318, 0.5053, 0.0129], ["N", 0.004, 0.836, 0.0141], ["N", 0.9965, 0.3286, 0.0136], ["Ga", 0.1663, 0.6668, 0.0556], ["Ga", 0.3307, 0.9991, 0.0558], ["Ga", 0.1674, 0.1653, 0.0563], ["Ga", 0.3349, 0.5019, 0.0563], ["Ga", 0.5, 0.8317, 0.0563], ["Ga", 0.4987, 0.3338, 0.056], ["Ga", 0.6669, 0.6667, 0.0553], ["Ga", 0.8337, 0.9994, 0.0555], ["Ga", 0.6683, 0.1671, 0.0563], ["Ga", 0.8343, 0.5031, 0.0556], ["Ga", 0.0004, 0.8334, 0.0553], ["Ga", 0.9982, 0.3326, 0.056], ["N", 0.0, 0.5, 0.0697], ["N", 0.1667, 0.8333, 0.0697], ["N", 0.0, 0.0, 0.0697], ["N", 0.1667, 0.3333, 0.0697], ["N", 0.3333, 0.6667, 0.0697], ["N", 0.3333, 0.1667, 0.0697], ["N", 0.5, 0.5, 0.0697], ["N", 0.6667, 0.8333, 0.0697], ["N", 0.5, 0.0, 0.0697], ["N", 0.6667, 0.3333, 0.0697], ["N", 0.8333, 0.6667, 0.0697], ["N", 0.8333, 0.1667, 0.0697], ["Ga", 0.0, 0.5, 0.1119], ["Ga", 0.1667, 0.8333, 0.1119], ["Ga", 0.0, 0.0, 0.1119], ["Ga", 0.1667, 0.3333, 0.1119], ["Ga", 0.3333, 0.6667, 0.1119], ["Ga", 0.3333, 0.1667, 0.1119], ["Ga", 0.5, 0.5, 0.1119], ["Ga", 0.6667, 0.8333, 0.1119], ["Ga", 0.5, 0.0, 0.1119], ["Ga", 0.6667, 0.3333, 0.1119], ["Ga", 0.8333, 0.6667, 0.1119], ["Ga", 0.8333, 0.1667, 0.1119], ["N", 0.1667, 0.6667, 0.1256], ["N", 0.3333, 1.0, 0.1256], ["N", 0.1667, 0.1667, 0.1256], ["N", 0.3333, 0.5, 0.1256], ["N", 0.5, 0.8333, 0.1256], ["N", 0.5, 0.3333, 0.1256], ["N", 0.6667, 0.6667, 0.1256], ["N", 0.8333, 1.0, 0.1256], ["N", 0.6667, 0.1667, 0.1256], ["N", 0.8333, 0.5, 0.1256], ["N", 0.0, 0.8333, 0.1256], ["N", 1.0, 0.3333, 0.1256], ["Ga", 0.1667, 0.6667, 0.1678], ["Ga", 0.3333, 1.0, 0.1678], ["Ga", 0.1667, 0.1667, 0.1678], ["Ga", 0.3333, 0.5, 0.1678], ["Ga", 0.5, 0.8333, 0.1678], ["Ga", 0.5, 0.3333, 0.1678], ["Ga", 0.6667, 0.6667, 0.1678], ["Ga", 0.8333, 1.0, 0.1678], ["Ga", 0.6667, 0.1667, 0.1678], ["Ga", 0.8333, 0.5, 0.1678], ["Ga", 0.0, 0.8333, 0.1678], ["Ga", 1.0, 0.3333, 0.1678], ["N", 0.0, 0.5, 0.1816], ["N", 0.1667, 0.8333, 0.1816], ["N", 0.0, 0.0, 0.1816], ["N", 0.1667, 0.3333, 0.1816], ["N", 0.3333, 0.6667, 0.1816], ["N", 0.3333, 0.1667, 0.1816], ["N", 0.5, 0.5, 0.1816], ["N", 0.6667, 0.8333, 0.1816], ["N", 0.5, 0.0, 0.1816], ["N", 0.6667, 0.3333, 0.1816], ["N", 0.8333, 0.6667, 0.1816], ["N", 0.8333, 0.1667, 0.1816], ["Ga", 0.0, 0.5, 0.2237], ["Ga", 0.1667, 0.8333, 0.2237], ["Ga", 0.0, 0.0, 0.2237], ["Ga", 0.1667, 0.3333, 0.2237], ["Ga", 0.3333, 0.6667, 0.2237], ["Ga", 0.3333, 0.1667, 0.2237], ["Ga", 0.5, 0.5, 0.2237], ["Ga", 0.6667, 0.8333, 0.2237], ["Ga", 0.5, 0.0, 0.2237], ["Ga", 0.6667, 0.3333, 0.2237], ["Ga", 0.8333, 0.6667, 0.2237], ["Ga", 0.8333, 0.1667, 0.2237], ["N", 0.1667, 0.6667, 0.2375], ["N", 0.3333, 1.0, 0.2375], ["N", 0.1667, 0.1667, 0.2375], ["N", 0.3333, 0.5, 0.2375], ["N", 0.5, 0.8333, 0.2375], ["N", 0.5, 0.3333, 0.2375], ["N", 0.6667, 0.6667, 0.2375], ["N", 0.8333, 1.0, 0.2375], ["N", 0.6667, 0.1667, 0.2375], ["N", 0.8333, 0.5, 0.2375], ["N", 0.0, 0.8333, 0.2375], ["N", 1.0, 0.3333, 0.2375], ["H", 0.3333, 1.0, 0.2595], ["H", 0.1667, 0.1667, 0.2595], ["H", 0.3333, 0.5, 0.2595], ["H", 0.5, 0.8333, 0.2595], ["H", 0.6667, 0.6667, 0.2595], ["H", 0.6667, 0.1667, 0.2595], ["H", 0.8333, 0.5, 0.2595], ["H", 0.0, 0.8333, 0.2595], ["H", 1.0, 0.3333, 0.2595], ["O", 0.6053, 0.1655, 0.8732], ["La", 0.52, 0.8257, 0.7233], ["La", 0.1981, 0.986, 0.9252], ["La", 0.8085, 0.6288, 0.9162], ["Hf", 0.653, 0.6845, 0.6649], ["Hf", 0.6355, 0.2363, 0.7306], ["O", 0.0305, 0.0394, 0.9621], ["Hf", 0.7232, 0.6191, 0.7311], ["O", 0.1668, 0.8066, 0.9598], ["O", 0.9077, 0.3141, 0.8783], ["O", 0.6684, 0.5162, 0.6898], ["Hf", 0.3085, 0.4733, 0.6701], ["La", 0.4451, 0.5412, 0.8546], ["O", 0.8761, 0.4747, 0.8399], ["O", 0.0423, 0.656, 0.9059], ["O", 0.9997, 0.121, 0.7091], ["O", 0.84, 0.7077, 0.8702], ["O", 0.813, 0.8091, 0.8155], ["O", 0.0321, 0.9936, 0.6457], ["O", 0.1861, 0.5105, 0.912], ["La", 0.9862, 0.3207, 0.7196], ["O", 0.4685, 0.4846, 0.9609], ["O", 0.3102, 0.7635, 0.7509], ["O", 0.2687, 0.8032, 0.6975], ["O", 0.6637, 0.2574, 0.8095], ["O", 0.1804, 0.3374, 0.6427], ["O", 0.5971, 0.669, 0.7485], ["O", 0.9763, 0.4777, 0.9613], ["O", 0.2043, 0.3919, 0.8588], ["O", 0.3663, 0.1975, 0.6415], ["Hf", 0.8378, 0.5078, 0.6687], ["O", 0.6688, 0.4246, 0.7455], ["O", 0.1747, 0.5039, 0.6927], ["Hf", 0.1311, 0.6179, 0.9387], ["O", 0.6562, 0.8463, 0.9617], ["O", 0.8071, 0.6473, 0.6435], ["Hf", 0.8096, 0.6152, 0.8332], ["O", 0.8205, 0.1649, 0.6448], ["O", 0.8698, 0.0832, 0.9068], ["O", 0.3166, 0.6662, 0.9609], ["O", 0.8239, 0.1335, 0.9589], ["O", 0.5334, 0.9518, 0.9112], ["O", 0.837, 0.7283, 0.9608], ["Hf", 0.6666, 0.1516, 0.6673], ["La", 0.9065, 0.4261, 0.7881], ["La", 0.1751, 0.1263, 0.7432], ["O", 0.7828, 0.7927, 0.6982], ["O", 0.4232, 0.7354, 0.87], ["La", 0.2887, 0.9977, 0.6702], ["O", 0.5078, 0.5088, 0.9018], ["O", 0.9886, 0.5128, 0.643], ["O", 0.7891, 0.3357, 0.6942], ["O", 0.9822, 0.9212, 0.9112], ["O", 0.9015, 0.2151, 0.8159], ["O", 0.9968, 0.6329, 0.6939], ["Hf", 0.9715, 0.824, 0.7855], ["O", 0.4994, 0.0162, 0.6444], ["O", 0.9928, 0.0156, 0.777], ["La", 0.7222, 0.1893, 0.9179], ["O", 0.3472, 0.339, 0.6933], ["La", 0.1061, 0.2688, 0.9006], ["Hf", 0.8463, 0.9506, 0.939], ["O", 0.4971, 0.5008, 0.6431], ["La", 0.2802, 0.5486, 0.7726], ["Hf", 0.7611, 0.2326, 0.8448], ["La", 0.8511, 0.9209, 0.8684], ["Hf", 0.1654, 0.654, 0.6673], ["La", 0.1375, 0.2543, 0.8166], ["O", 0.3029, 0.1373, 0.8106], ["O", 0.3679, 0.9312, 0.8312], ["Hf", 0.4945, 0.3384, 0.6698], ["O", 0.61, 0.49, 0.8345], ["O", 0.487, 0.65, 0.6879], ["Hf", 0.2179, 0.9919, 0.8425], ["O", 0.284, 0.2259, 0.9114], ["O", 0.653, 0.3692, 0.9298], ["O", 0.1757, 0.807, 0.6413], ["O", 0.7161, 0.7954, 0.9098], ["O", 0.4577, 0.1575, 0.7534], ["O", 0.6893, 0.8447, 0.6425], ["O", 0.9211, 0.7357, 0.7431], ["La", 0.5201, 0.3438, 0.794], ["O", 0.0556, 0.5441, 0.7477], ["La", 0.7655, 0.9894, 0.7956], ["La", 0.4881, 0.7127, 0.9236], ["O", 0.6699, 0.3366, 0.6444], ["Hf", 0.961, 0.9634, 0.6851], ["La", 0.0959, 0.5441, 0.8637], ["O", 0.5079, 0.1916, 0.692], ["La", 0.3933, 0.9631, 0.7833], ["O", 0.0678, 0.8214, 0.8232], ["O", 0.1494, 0.318, 0.7564], ["O", 0.162, 0.8921, 0.7632], ["O", 0.8486, 0.6077, 0.791], ["O", 0.3819, 0.1744, 0.9602], ["O", 0.3677, 0.4401, 0.805], ["Hf", 0.4657, 0.3548, 0.9308], ["O", 0.3087, 0.6351, 0.6431], ["O", 0.2955, 0.9664, 0.8805], ["O", 0.5812, 0.9338, 0.7681], ["O", 0.6402, 0.057, 0.7052], ["Hf", 0.122, 0.7364, 0.7326], ["O", 0.1129, 0.9537, 0.7044], ["O", 0.1356, 0.5069, 0.8092], ["Hf", 0.4781, 0.946, 0.8689], ["O", 0.0934, 0.0773, 0.8536], ["O", 0.6739, 0.0062, 0.8443], ["O", 0.7976, 0.2474, 0.7515]]}, "definitions": "The barrier for holes is the channel's valence edge less the insulator's, and that for electrons is the insulator's conduction edge less the channel's. By our own rule, the glass's valence edge passes over one filled level for every 20 anions, which in oxides usually puts it 0.2 to 0.7 eV under the highest, and with nitrogen can put it further. Its conduction edge passes over up to as many empty levels that are spread over fewer than ten atoms.", "run_times": ["r²SCAN and HSE06 on the channel's crystal (4 atoms): 11 s on 16 vCPUs (Intel Xeon).", "melt, quench and vibrations of the glass with PET-MAD, 6 runs (99 atoms): 818 to 2,254 s each on 4 vCPUs (AMD EPYC, Intel Xeon).", "r²SCAN relaxation of the glass in the DFT code, 6 runs (99 atoms): 129 to 934 s each on 16 vCPUs (AMD EPYC, Intel Xeon).", "levels of the glass in the DFT code, once with HSE06 and twice with dielectric-dependent PBE0, 6 runs (99 atoms): 466 to 1,230 s each on 16 vCPUs (AMD EPYC, Intel Xeon).", "melt and quench of the insulator on the channel with PET-MAD, 10 runs (276 atoms): 660 to 1,220 s each on 16 vCPUs (AMD EPYC, Intel Xeon).", "r²SCAN relaxation of the stack in the DFT code, 10 runs (366 atoms): 418 to 2,090 s each on 16 vCPUs (AMD EPYC, Intel Xeon)."]}